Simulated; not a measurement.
{"step": "Ru(Me-amd)(CO)* → Ru(CO)* + Me-amd*", "covered_by": "O*, 16 in the cell, or 11.8 a nm²", "abbreviations": {"Me-amd": "N,N'-dimethylacetamidinate, C4H9N2"}, "face": "Ru(10-15)", "about": "Part of a network of reactions for the thermal atomic layer deposition of Ru on itself. The slab was cut from the crystal at rev-vdW-DF2's lattice (a = 2.711, c = 4.276 Å), and is 7.2 Å thick, with its lowest 50% of atoms held. It has narrow (0001) terraces, between steps of both close-packed sorts. In rev-vdW-DF2's tests of this slab with Cl, CO and an adatom, a finer k-mesh than the energies' moved an energy of adsorption by up to 0.01 eV (0.6%), a wider cell (where the site was the same) by 0.01 eV (0.6%), and more held layers by 0.13 eV (7.0%), where the percentages are of those energies' mean size.", "method": "Plane-wave PAW DFT in our DFT code. rev-vdW-DF2 made the structures and vibrations, from starts that learned potentials proposed, and r²SCAN+rVV10, optB88-vdW and RPBE are single points on those structures. optB88-vdW is close kin to rev-vdW-DF2, so their agreement shows little. RPBE has no dispersion, so it binds large fragments too weakly, to the slab and to each other. A star marks what is adsorbed. Energies are electronic, with no zero-point energy unless they say so. PET-MAD ran with D3 dispersion. The slab is Ru80, with its lowest 40 atoms held, in a cell of 1.35 nm² by 25 Å, with a dipole correction. Its k-mesh is 2×2 shifted for structures and 3×3 for energies, which are extrapolated from a Gaussian smearing of 0.2 eV. Each energy had a search for lower electronic states. rev-vdW-DF2's also tested for a magnet, and the other methods have spin only where it found one. In a bond or a structure the slab's atoms are marked (s) and the layer's (l), and z is from the slab's highest atom under the layer alone. Atoms count as bonded within 1.22 times the sum of their covalent radii plus 0.1 Å, and hollows of different stacking aren't told apart. Wavenumbers are with the slab held still, so by the reduced mass the stretch of a bond to one of its atoms is too low, by up to about half where that atom is much the lighter. The layer is held still too, so the stretch of a heavy atom's bond to one of its light atoms can be several times too low. The layer's copies are spectators, and whatever the equation names is added to them. Every structure has that same count, which stay whole on the slab but are arranged anew, and its energy is taken against the layer alone, as its own search arranged it, which needn't be the lowest way. What is added can squeeze the spectators into the rest of a small cell, which can cost more than on a wide face at this coverage. Only a metal atom that is added, bare or in a complex, may bond to spectators, and not if one of its ligands is their like. Any other bond to one counts as another species, and so as another step. Whether such a layer would form, or last at a process's temperature, isn't tested here. Each reactant and product is at its lowest found, in a cell of its own with the whole layer.", "the_layer_alone_in_rev-vdW-DF2": {"copies_by_their_bonds": {"O to 3 Ru": 12, "O to 2 Ru": 4}}, "search": "The learned potential PET-MAD began 32 scans, tried tops in 80 further arrangements of the spectators, and refined the lowest. DFT tried 2 of its lowest paths, and a lower one may exist. Moves between sites, of the spectators too, are taken to be faster than the step.", "known_errors": ["Against 15 barriers of small molecules on Ru, Rh, Ir and NiAl, derived from measurements (three are those of functionals that match molecular beams, one of them RPBE), the mean absolute error was 0.41 eV (46% of the mean size) in rev-vdW-DF2, 0.50 (55%) in r²SCAN+rVV10, 0.35 (39%) in optB88-vdW and 0.16 (18%) in RPBE. On average rev-vdW-DF2 put the 7 from the gas 0.56 eV (77%) too low, the 5 splittings on the surface 0.29 eV (31%) too low and the 3 recombinations 0.28 eV (22%) too high. In rev-vdW-DF2, 29 differences between them of over 0.2 eV (0.87 on average) were 58% off, and 86% had the right sign. So rev-vdW-DF2 missed our pass mark (0.2 eV and 25%, with differences under 50% off and 85% right in sign). RPBE met it. Trends between faces are barely tested. No measured case had a halogen, a precursor or a large ligand, or was on Mo or a silicide.", "In all 26 whole reactions that were checked against tabulated enthalpies (of metal halides, carbonyls and RuO₄), all four methods put the way from the gaseous precursor to the film too far uphill, by a mean 1.6 to 1.9 eV a molecule (47% to 57% of the mean size). Their spread doesn't show this error, and how it's shared among the steps is unknown.", "That check is of clean faces. Among spectators only two values were checked, water's binding among O on Ru and CO's barrier to burning among O on Rh (with 0.44 of a layer, against the measured 0.5), and the mean absolute error was 0.18 eV (20% of the mean size) in rev-vdW-DF2, 0.33 (37%) in r²SCAN+rVV10, 0.18 (21%) in optB88-vdW and 0.27 (30%) in RPBE. These are too few for a pass.", "A lower arrangement may exist. A fragment that is no step's reactant has seldom had such a start.", "Of 161 random states and tops on covered faces, a search twice as long from another seed found one lower by over 0.1 eV for 29 (18%), by 1.12 eV at most, and only a higher one for 25. It found one for 1 of the 2 that had none.", "In 14 random cases with no spin in the narrower cells, VASP's r²SCAN+rVV10 gave the saddles' heights over their two ends within 0.008 eV of this program's on average (1.0% of their mean size), and 0.04 eV at worst."], "outcome": "The top is a saddle that was converged on DFT's forces, with a negative curvature along its mode. DFT relaxations from its two sides gave the structures before and after it. Those could stop at 0.05 eV/Å, so either may be a shelf and no true minimum. It's the highest point of a path of several stages, not all of which DFT followed.", "top_above_the_reactants_eV": {"covered": {"rev-vdW-DF2": 1.36, "r²SCAN+rVV10": 1.01, "optB88-vdW": 1.34, "RPBE": 2.02, "range": "1.01 eV, 71% of their mean size (0.35 eV without RPBE)"}, "clean": {"rev-vdW-DF2": 0.54, "r²SCAN+rVV10": 0.53, "optB88-vdW": 0.57, "RPBE": 0.61}}, "top_above_the_products_eV": {"covered": {"rev-vdW-DF2": 2.87, "r²SCAN+rVV10": 2.89, "optB88-vdW": 2.66, "RPBE": 2.59, "range": "0.30 eV, 11% of their mean size (0.23 eV without RPBE)"}, "clean": {"rev-vdW-DF2": 0.81, "r²SCAN+rVV10": 0.84, "optB88-vdW": 0.82, "RPBE": 0.95}}, "reaction_energy_eV": {"covered": {"rev-vdW-DF2": -1.51, "r²SCAN+rVV10": -1.88, "optB88-vdW": -1.33, "RPBE": -0.57, "range": "1.31 eV, 99% of their mean size (0.55 eV without RPBE)", "signs": "agree"}, "clean": {"rev-vdW-DF2": -0.27, "r²SCAN+rVV10": -0.31, "optB88-vdW": -0.25, "RPBE": -0.34}}, "rise_of_the_top_from_the_clean_face_eV": {"rev-vdW-DF2": 3.26, "r²SCAN+rVV10": 3.16, "optB88-vdW": 2.95, "RPBE": 3.56, "range": "0.61 eV, 19% of their mean size (0.31 eV without RPBE)", "signs": "agree"}, "rates": {"about": "By transition-state theory, at kT/h over the highest in free energy of the top and the two sides, with no tunnelling, diffusion or count of equivalent paths. Where two fragments meet, a constant is per site, and is to be multiplied by both coverages. The adsorbate's atoms vibrate harmonically on a rigid slab, with imaginary modes and those under 50 cm⁻¹ raised to that, which understates the entropy of what is loosely bound. They leave out the layer's own vibrations and the entropy of its arrangements.", "°C": [200, 300, 400], "forward": {"rev-vdW-DF2_zero_point_change_to_the_top_eV": 0.02, "rev-vdW-DF2_prefactor_over_the_top_at_300_°C_per_s": "9.4e+10", "log10_rate_constant_per_s": {"rev-vdW-DF2": [-3.7, -1.1, 0.6], "r²SCAN+rVV10": [0.0, 1.9, 3.2], "optB88-vdW": [-3.4, -1.0, 0.8], "RPBE": [-10.7, -7.0, -4.3], "range": [10.7, 8.9, 7.5], "range_without_RPBE": [3.7, 3.0, 2.6]}}, "backward": {"rev-vdW-DF2_zero_point_change_to_the_top_eV": -0.04, "rev-vdW-DF2_prefactor_over_the_top_at_300_°C_per_s": "6.5e+12", "log10_rate_constant_per_s": {"rev-vdW-DF2": [-17.3, -12.0, -8.3], "r²SCAN+rVV10": [-17.5, -12.2, -8.5], "optB88-vdW": [-15.1, -10.2, -6.8], "RPBE": [-14.4, -9.6, -6.2], "range": [3.1, 2.6, 2.3], "range_without_RPBE": [2.4, 2.0, 1.7]}}}, "in_rev-vdW-DF2": {"apart": {"Ru(Me-amd)(CO)*": "Ru to 1 Ru; Ru to a spectator's O (×2)", "Ru(CO)*": "Ru to 5 Ru; Ru to a spectator's O (×2)", "Me-amd*": "N to 1 Ru (×2)"}, "along_the_path": {"before": {"eV_against_the_top_on_the_structures_mesh": -0.83, "parting_Ru1–N12_Å": 2.17, "bonded": "Ru to 1 Ru; N to 1 Ru (×2); Ru to a spectator's O (×3)"}, "top": {"eV_against_the_top_on_the_structures_mesh": 0.0, "parting_Ru1–N12_Å": 2.98, "bonded": "Ru to 3 Ru; N to 1 Ru (×2); Ru to a spectator's O (×3)"}, "after": {"eV_against_the_top_on_the_structures_mesh": -0.16, "parting_Ru1–N12_Å": 3.56, "bonded": "Ru to 3 Ru; N to 1 Ru (×2); Ru to a spectator's O (×3)"}}, "at_the_top": {"bonds_to_the_slab_Å": {"Ru1–Ru(s)": [2.69, 3.08, 3.1], "N6–Ru(s)": [2.15], "N12–Ru(s)": [2.16]}, "own_bonds_Å": {"C2–N6": 1.46, "N6–C7": 1.34, "C7–C8": 1.51, "C7–N12": 1.35, "N12–C13": 1.47, "Ru1–C17": 1.83, "C17–O18": 1.16}, "bader_charge_e": 0.69, "bader_charges_e": {"Ru1": 1.04, "C2": 0.34, "N6": -1.04, "C7": 0.95, "C8": 0.02, "N12": -1.03, "C13": 0.33, "C17": 0.91, "O18": -1.1}, "work_function_eV": {"the_layer_alone": 6.55, "with_it": 5.13}, "wavenumbers_cm-1": "43 57 86 89 108 111 118 131 139 164 207 216 243 250 280 320 401 442 462 465 511 518 547 585 789 942 992 1015 1066 1078 1090 1122 1125 1341 1346 1360 1394 1401 1405 1424 1430 1442 1453 1470 1944 2891 2929 2945 2949 2990 3003 3046 3052 3102", "to_the_nearest_spectators_Å": ["Ru1–O(l) 2.05", "Ru1–O(l) 2.07", "Ru1–O(l) 2.19"], "structure_Å": "Ru1 0.00 0.00 1.61; C2 2.35 3.01 2.39; H3 2.15 3.77 1.62; H4 1.43 2.97 2.99; H5 3.19 3.36 3.01; N6 2.64 1.73 1.74; C7 2.69 0.64 2.52; C8 2.67 0.80 4.02; H9 3.69 1.13 4.32; H10 2.45 -0.13 4.56; H11 1.97 1.57 4.36; N12 2.90 -0.57 1.95; C13 3.00 -1.75 2.82; H14 2.19 -1.78 3.56; H15 2.90 -2.64 2.20; H16 3.98 -1.79 3.34; C17 -0.30 -0.03 3.41; O18 -0.55 -0.07 4.54; Ru(s) -0.01 1.46 -1.13; Ru(s) 0.30 -1.30 -1.17; Ru(s) -1.93 -0.14 -0.26; Ru(s) 3.90 1.85 0.01; Ru(s) 4.10 -0.72 0.17; O(l) -1.47 -1.38 1.25; O(l) -1.71 1.11 1.26; O(l) 1.25 0.14 -0.19"}}, "notes": ["Ru(Me-amd)(CO)* is bound differently on the clean face (Ru to 5 Ru; N to 1 Ru (×2); C to 1 Ru), so the two faces' values are of unlike states."], "doubts": ["Some of these results are doubtful; see the notes after them."], "notes_on_the_results": {"doubts": ["On a rigid slab the saddle has no imaginary mode, so its lowest one is left out of the rates."]}, "run_times": ["a search for a fragment's layers with the learned potential PET-MAD (112 atoms): 3,385 s on 16 vCPUs (AMD EPYC).", "anneals by molecular dynamics, and relaxations with a learned potential, and not DFT (96 atoms): 122 s on one shared H100.", "relaxations with a learned potential, and not DFT (96 atoms): 2 s on one shared H100.", "rev-vdW-DF2 relaxation of a slab in our DFT code, 5 runs (96 atoms): 98 to 185 s each on 16 vCPUs (AMD EPYC, Intel Xeon).", "rev-vdW-DF2 single point on a slab in our DFT code, with a search for lower electronic states, 4 runs (96 to 114 atoms): 48 to 2,239 s each on 16 vCPUs (AMD EPYC, Intel Xeon).", "a search for a fragment's poses with the learned potential PET-MAD (98 atoms): 1,266 s on 16 vCPUs (AMD EPYC).", "a search for a step's saddles with the learned potential PET-MAD, 2 runs (98 to 114 atoms): 1,116 to 3,896 s each on 16 vCPUs (AMD EPYC).", "a search for a fragment's poses among spectators with the learned potential PET-MAD (114 atoms): 535 s on 16 vCPUs (AMD EPYC).", "rev-vdW-DF2 search for a saddle and its ends in our DFT code, with the learned potential PET-MAD choosing the steps (114 atoms): 6,978 s on 16 vCPUs (Intel Xeon).", "r²SCAN+rVV10 single point on a slab in our DFT code, with a search for lower electronic states, 2 runs (96 to 114 atoms): 398 to 405 s each on 16 vCPUs (AMD EPYC, Intel Xeon).", "optB88-vdW single point on a slab in our DFT code, with a search for lower electronic states, 2 runs (96 to 114 atoms): 70 to 92 s each on 16 vCPUs (AMD EPYC).", "RPBE single point on a slab in our DFT code, with a search for lower electronic states, 2 runs (96 to 114 atoms): 100 to 105 s each on 16 vCPUs (AMD EPYC, Intel Xeon).", "rev-vdW-DF2 force constants of an adsorbate by finite differences in our DFT code, 3 runs (114 atoms): 883 to 3,291 s each on 16 vCPUs (AMD EPYC, Intel Xeon)."]}